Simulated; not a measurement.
{"formula": "YMoB4", "space_group": "Pbam", "property": "point defect", "of": {"defect": "C on B's site", "site": ["B", "4h", 0.1138, 0.5473, 0.5]}, "method": {"name": "HSE06 supercell at one k-point, with the atoms held where r²SCAN left them after a search in PBEsol, and corrected for its size", "program": "VASP 6.6.1, with our DFT code for the band gap and the permittivities, and pydefect 0.10.1 for the correction"}, "notes": ["Only the nearest neighbours are listed, so longer bonds may be left out.", "A shallow level's depth isn't the hybrid's own, since the model takes its mass and permittivity from the study in r²SCAN.", "The remaining notes are on the crystal's structure and ground state.", "In an intermetallic compound, boride, carbide or silicide of a transition metal, the gap in r²SCAN can be too wide as well as too narrow."], "caution": "Some of these results are doubtful; see the notes after them.", "structure": {"cell": {"a": 6.024, "b": 11.638, "c": 3.623}, "sites": [["Y", "4g", 0.1272, 0.1496, 0], ["Mo", "4g", 0.1285, 0.417, 0], ["B", "4h", 0.0241, 0.6933, 0.5], ["B", "4h", 0.1138, 0.5473, 0.5], ["B", "4h", 0.1339, 0.9682, 0.5], ["B", "4h", 0.2141, 0.8142, 0.5]], "relaxed_in": "r²SCAN", "starting_structure": "a measured one from the Crystallography Open Database"}, "values": {"host_band_gap_eV": 0.53, "stable_charges": [1, 0], "transition_levels": [{"charges": "+1/0", "above_valence_band_eV": 0.53, "below_conduction_band_eV": 0.0, "kind": "shallow donor"}]}, "ground_state": {"method": "r²SCAN", "program": "our DFT code", "energy_above_hull_meV_per_atom": 0, "magnetic_order": "none"}, "notes_on_the_results": {"notes": ["Charges from +1 to −1 were calculated, in a supercell of 96 atoms whose images lie 9.4 Å apart. There, at one mean-value k-point, away from Γ, VASP relaxed twelve defect structures with PBEsol, and then, with r²SCAN, the best at each charge that the defect held. A relaxation stops, often at its first step in the second functional, once it is predicted to gain under 4 meV more in the first or 8 meV in the second, and that gain is counted. One that runs out of steps may have up to 50 meV left. The size correction (after Kumagai and Oba) uses a static permittivity of 29 to 34 by axis, from our DFT code's perturbation theory with r²SCAN. That functional gives this crystal a direct gap of only 0.46 eV, so the permittivity is a rough one, from a coarse k-mesh that avoids the points of high symmetry. Of three sites it is on the one that is lowest at a charge of +1, by 0.05 and 0.13 eV in PBEsol. Its other charges were started only there, and on another site its levels may differ. Of the four sites that B has, only three were calculated.", "VASP then ran HSE06 on two of the defect's structures and on the perfect cell, with the atoms held. Those are the states that were stable in r²SCAN or might become so, and the hybrid hasn't tested any other charge. The valence-band top is the perfect cell's highest level, moved by r²SCAN's step from its k-point to the true top, and the gap of 0.5 eV is HSE06's by our DFT code.", "As the Fermi level rises through the gap, the defect's charge goes from +1 to 0. (+1/0) is shallow: no deeper state of its electron was found, and a hydrogen-like model with a calculated band mass of 0.49 free-electron masses binds it by under 0.01 eV. No negative state was found to be stable in the gap.", "Counting from the valence-band top, the study from r²SCAN's energies, in the same gap, has (+1/0) shallow, under 0.01 eV from the conduction-band bottom by a hydrogen-like model.", "At a charge of +1, it has 3 B at 1.69 to 1.72 Å, where B had 3 B at 1.77 Å.", "At a charge of −1 the extra electrons spread widely from each of the search's usual starting structures that settled in PBEsol, whose conduction band lies too low. So four distorted starting structures were relaxed again at a k-point where that band lies 0.14 eV higher. None gave a settled structure with those electrons localised in the gap. A DX centre isn't ruled out."], "on_the_method": {"known_error": "Twenty donors' levels were 0.13 eV from measured ones on average, but the eight deeper than 0.1 eV were 0.3 off and the worst 1.2."}}, "run_times": {"this_property": ["Our DFT code, r²SCAN single point (24 atoms, 32 k-points): 6 s on 4 vCPUs (AMD EPYC 9R45).", "Our DFT code, HSE06 single point with band energies (24 atoms, 64 k-points, bands at 6 k-points): 3.3 min on 16 vCPUs (Intel Xeon).", "Our DFT code, r²SCAN single point with band energies (24 atoms, 72 k-points, bands at 4 k-points): 10 s on 4 vCPUs (AMD EPYC).", "Our DFT code, r²SCAN DFPT permittivity and Born charges with their ground state (24 atoms, 30 k-points): 3.0 min on 16 vCPUs (Intel Xeon).", "Our DFT code, r²SCAN DFPT Γ-point phonons with their ground state (24 atoms, 30 k-points): 32 min on 16 vCPUs (Intel Xeon).", "pydefect, finite-size charge corrections, 12 runs: 2 to 4 s each on 4 vCPUs, summing to 29 s.", "Its runs, timed or not, include those on the perfect crystal, and the semilocal search for the defect's structures."]}}